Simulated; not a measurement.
{"material": "amorphous Ti₀.₉Hf₀.₁O₂ on GaN", "family": "amorphous insulators on GaN and silicon carbide", "design": {"channel": "GaN", "host": "Ti", "guest": "Hf", "share": 0.1, "nitrogen": 0}, "what": "one periodic stack of partly crystallised Ti₀.₉Hf₀.₁O₂ and GaN(0001), with two interfaces", "formula": "Ga120Hf4Ti33H18N120O83", "method": "Quenched from the melt with the learned potential PET-MAD, and partly relaxed in r²SCAN with the channel's inner planes held. The barriers use this stack's line-up, HSE06 edges for the channel, and dielectric-dependent PBE0 edges for the vibrating glass. The channel is two mirrored halves, whose backs are capped with hydrogen and face each other across a gap.", "check_against_measurements": {"summary": "Barriers for holes were compared with 18 photoemission values from three groups, mostly of simple oxides on GaN. A change of insulator within one group's values was 0.63 eV off, against 1.03 eV for predicting no change, but among the metal oxides alone it was hardly better than predicting no change. Barriers for electrons failed the same check (1.6 eV off, no better than no change), and oxynitrides, the interface's own dipole and the other properties are unchecked.", "properties": {"barrier for holes": {"bar": "missed, with an error in a change of 0.63 eV, where 0.5 was allowed and predicting no change gives 1.03", "least_change_taken_as_resolved": "0.65 eV"}}, "failed": {"barrier for electrons": "an error in a change of 1.63 eV, against a bar of 0.50 and 1.60 for predicting no change"}}, "known_limit": "Against 12 measured cases on GaN and SiC, ten of this method's conduction edges were within about 0.8 eV, as often high as low. MgO's was about 3 eV too low, and that of an oxide of Al and Ti 1.5 eV too high. So a change in the barrier for electrons between insulators was no better than predicting none.", "caveats": ["By our own rule, a cell is partly crystallised if its cations' strongest Bragg peak is over half a perfect crystal's. Glassy ones have 0.15 to 0.4 of it, and some lie between.", "The hybrid's gaps of these glasses can miss those of real films by about 2 eV either way. Silica's is 9.9 eV against a measured 8.9 (Afanas'ev and Stesmans, 2000), and MgO's barriers on GaN are 2.3 eV for holes and 0.1 for electrons, against a measured 1.2 and 2.8 (Supardan and colleagues, 2019)."], "against_photoemission": "This very pair wasn't compared. In the check's TiO₂ on GaN, the insulator's conduction edge over the channel's valence edge is 0.53 eV above one group's measured value, and the barrier for holes is 0.34 eV above one group's measured value. This design may miss by another amount.", "quench_ps": 14.1, "partly_crystallised": true, "strongest_bragg_peak_of_the_cations": 0.517, "barriers_ev": {"electrons": 0.458, "holes": 1.059}, "r2scan_gap_at_one_k_point_ev": 2.073, "largest_force_left_ev_angstrom": 0.064, "structure_from_learned_potential": {"lattice_angstrom": [[9.567, 5.524, 0.0], [-9.567, 5.524, 0.0], [0.0, 0.0, 45.604]], "sites_fractional": [["Ga", 0.9925, 0.501, 0.6146], ["Ga", 0.1634, 0.8373, 0.6151], ["Ga", 0.0003, 0.0038, 0.6156], ["Ga", 0.1654, 0.3368, 0.6143], ["Ga", 0.3286, 0.6708, 0.6144], ["Ga", 0.3339, 0.1736, 0.6157], ["Ga", 0.4944, 0.5019, 0.6156], ["Ga", 0.6677, 0.8375, 0.6168], ["Ga", 0.5015, 0.0021, 0.6145], ["Ga", 0.6623, 0.3365, 0.6145], ["Ga", 0.8308, 0.6711, 0.6154], ["Ga", 0.8358, 0.1707, 0.6147], ["N", 0.1591, 0.6684, 0.6009], ["N", 0.3349, 0.0047, 0.6018], ["N", 0.1658, 0.169, 0.6009], ["N", 0.3292, 0.5051, 0.6009], ["N", 0.5012, 0.8352, 0.6013], ["N", 0.4962, 0.3378, 0.6002], ["N", 0.6619, 0.6687, 0.602], ["N", 0.8338, 0.0026, 0.6011], ["N", 0.6677, 0.1696, 0.6014], ["N", 0.8268, 0.5038, 0.6007], ["N", 0.9987, 0.8369, 0.601], ["N", 0.9991, 0.3372, 0.6007], ["Ga", 0.1654, 0.6668, 0.5583], ["Ga", 0.3336, 0.0009, 0.5587], ["Ga", 0.1665, 0.1666, 0.5584], ["Ga", 0.333, 0.5006, 0.5583], ["Ga", 0.5009, 0.8334, 0.5585], ["Ga", 0.4992, 0.3339, 0.5582], ["Ga", 0.6658, 0.6669, 0.559], ["Ga", 0.8334, 0.9999, 0.5585], ["Ga", 0.667, 0.1671, 0.5584], ["Ga", 0.8322, 0.5007, 0.5583], ["Ga", 0.9999, 0.8338, 0.5584], ["Ga", 1.0, 0.3338, 0.5582], ["N", 0.0, 0.5, 0.5443], ["N", 0.1667, 0.8333, 0.5443], ["N", 0.0, 0.0, 0.5443], ["N", 0.1667, 0.3333, 0.5443], ["N", 0.3333, 0.6667, 0.5443], ["N", 0.3333, 0.1667, 0.5443], ["N", 0.5, 0.5, 0.5443], ["N", 0.6667, 0.8333, 0.5443], ["N", 0.5, 0.0, 0.5443], ["N", 0.6667, 0.3333, 0.5443], ["N", 0.8333, 0.6667, 0.5443], ["N", 0.8333, 0.1667, 0.5443], ["Ga", 0.0, 0.5, 0.5013], ["Ga", 0.1667, 0.8333, 0.5013], ["Ga", 0.0, 0.0, 0.5013], ["Ga", 0.1667, 0.3333, 0.5013], ["Ga", 0.3333, 0.6667, 0.5013], ["Ga", 0.3333, 0.1667, 0.5013], ["Ga", 0.5, 0.5, 0.5013], ["Ga", 0.6667, 0.8333, 0.5013], ["Ga", 0.5, 0.0, 0.5013], ["Ga", 0.6667, 0.3333, 0.5013], ["Ga", 0.8333, 0.6667, 0.5013], ["Ga", 0.8333, 0.1667, 0.5013], ["N", 0.1667, 0.6667, 0.4873], ["N", 0.3333, 1.0, 0.4873], ["N", 0.1667, 0.1667, 0.4873], ["N", 0.3333, 0.5, 0.4873], ["N", 0.5, 0.8333, 0.4873], ["N", 0.5, 0.3333, 0.4873], ["N", 0.6667, 0.6667, 0.4873], ["N", 0.8333, 1.0, 0.4873], ["N", 0.6667, 0.1667, 0.4873], ["N", 0.8333, 0.5, 0.4873], ["N", 0.0, 0.8333, 0.4873], ["N", 1.0, 0.3333, 0.4873], ["Ga", 0.1667, 0.6667, 0.4444], ["Ga", 0.3333, 1.0, 0.4444], ["Ga", 0.1667, 0.1667, 0.4444], ["Ga", 0.3333, 0.5, 0.4444], ["Ga", 0.5, 0.8333, 0.4444], ["Ga", 0.5, 0.3333, 0.4444], ["Ga", 0.6667, 0.6667, 0.4444], ["Ga", 0.8333, 1.0, 0.4444], ["Ga", 0.6667, 0.1667, 0.4444], ["Ga", 0.8333, 0.5, 0.4444], ["Ga", 0.0, 0.8333, 0.4444], ["Ga", 1.0, 0.3333, 0.4444], ["N", 0.0, 0.5, 0.4304], ["N", 0.1667, 0.8333, 0.4304], ["N", 0.0, 0.0, 0.4304], ["N", 0.1667, 0.3333, 0.4304], ["N", 0.3333, 0.6667, 0.4304], ["N", 0.3333, 0.1667, 0.4304], ["N", 0.5, 0.5, 0.4304], ["N", 0.6667, 0.8333, 0.4304], ["N", 0.5, 0.0, 0.4304], ["N", 0.6667, 0.3333, 0.4304], ["N", 0.8333, 0.6667, 0.4304], ["N", 0.8333, 0.1667, 0.4304], ["Ga", 0.0, 0.5, 0.3874], ["Ga", 0.1667, 0.8333, 0.3874], ["Ga", 0.0, 0.0, 0.3874], ["Ga", 0.1667, 0.3333, 0.3874], ["Ga", 0.3333, 0.6667, 0.3874], ["Ga", 0.3333, 0.1667, 0.3874], ["Ga", 0.5, 0.5, 0.3874], ["Ga", 0.6667, 0.8333, 0.3874], ["Ga", 0.5, 0.0, 0.3874], ["Ga", 0.6667, 0.3333, 0.3874], ["Ga", 0.8333, 0.6667, 0.3874], ["Ga", 0.8333, 0.1667, 0.3874], ["N", 0.1667, 0.6667, 0.3734], ["N", 0.3333, 1.0, 0.3734], ["N", 0.1667, 0.1667, 0.3734], ["N", 0.3333, 0.5, 0.3734], ["N", 0.5, 0.8333, 0.3734], ["N", 0.5, 0.3333, 0.3734], ["N", 0.6667, 0.6667, 0.3734], ["N", 0.8333, 1.0, 0.3734], ["N", 0.6667, 0.1667, 0.3734], ["N", 0.8333, 0.5, 0.3734], ["N", 0.0, 0.8333, 0.3734], ["N", 1.0, 0.3333, 0.3734], ["H", 0.3333, 1.0, 0.351], ["H", 0.1667, 0.1667, 0.351], ["H", 0.3333, 0.5, 0.351], ["H", 0.5, 0.8333, 0.351], ["H", 0.6667, 0.6667, 0.351], ["H", 0.6667, 0.1667, 0.351], ["H", 0.8333, 0.5, 0.351], ["H", 0.0, 0.8333, 0.351], ["H", 1.0, 0.3333, 0.351], ["Ga", 0.0011, 0.4991, 0.0021], ["Ga", 0.1624, 0.8287, 0.0009], ["Ga", 0.0007, 0.9981, 0.9991], ["Ga", 0.1621, 0.329, 0.0008], ["Ga", 0.332, 0.6678, 0.0018], ["Ga", 0.3332, 0.1693, 0.9991], ["Ga", 0.5019, 0.4999, 0.0002], ["Ga", 0.6647, 0.8306, 0.9995], ["Ga", 0.5016, 0.0004, 0.9999], ["Ga", 0.6631, 0.3312, 0.0016], ["Ga", 0.8317, 0.6677, 0.0013], ["Ga", 0.8313, 0.1673, 0.0008], ["N", 0.1658, 0.666, 0.016], ["N", 0.3322, 0.9999, 0.0121], ["N", 0.1655, 0.1638, 0.0142], ["N", 0.3319, 0.4979, 0.0129], ["N", 0.5013, 0.8345, 0.0146], ["N", 0.4971, 0.3325, 0.015], ["N", 0.6646, 0.6666, 0.015], ["N", 0.833, 0.9989, 0.0124], ["N", 0.6651, 0.1656, 0.0152], ["N", 0.8321, 0.4994, 0.0136], ["N", 0.9989, 0.8336, 0.015], ["N", 0.9981, 0.3309, 0.0156], ["Ga", 0.1667, 0.6668, 0.0578], ["Ga", 0.3335, 0.0004, 0.0562], ["Ga", 0.1665, 0.1659, 0.0568], ["Ga", 0.3333, 0.4995, 0.0565], ["Ga", 0.5008, 0.8339, 0.057], ["Ga", 0.4992, 0.3331, 0.0572], ["Ga", 0.6662, 0.6668, 0.0572], ["Ga", 0.8336, 0.9997, 0.0562], ["Ga", 0.6666, 0.1663, 0.0573], ["Ga", 0.8332, 0.5, 0.0569], ["Ga", 0.0001, 0.8338, 0.0572], ["Ga", 0.9998, 0.3328, 0.0576], ["N", 0.0, 0.5, 0.071], ["N", 0.1667, 0.8333, 0.071], ["N", 0.0, 0.0, 0.071], ["N", 0.1667, 0.3333, 0.071], ["N", 0.3333, 0.6667, 0.071], ["N", 0.3333, 0.1667, 0.071], ["N", 0.5, 0.5, 0.071], ["N", 0.6667, 0.8333, 0.071], ["N", 0.5, 0.0, 0.071], ["N", 0.6667, 0.3333, 0.071], ["N", 0.8333, 0.6667, 0.071], ["N", 0.8333, 0.1667, 0.071], ["Ga", 0.0, 0.5, 0.1139], ["Ga", 0.1667, 0.8333, 0.1139], ["Ga", 0.0, 0.0, 0.1139], ["Ga", 0.1667, 0.3333, 0.1139], ["Ga", 0.3333, 0.6667, 0.1139], ["Ga", 0.3333, 0.1667, 0.1139], ["Ga", 0.5, 0.5, 0.1139], ["Ga", 0.6667, 0.8333, 0.1139], ["Ga", 0.5, 0.0, 0.1139], ["Ga", 0.6667, 0.3333, 0.1139], ["Ga", 0.8333, 0.6667, 0.1139], ["Ga", 0.8333, 0.1667, 0.1139], ["N", 0.1667, 0.6667, 0.1279], ["N", 0.3333, 1.0, 0.1279], ["N", 0.1667, 0.1667, 0.1279], ["N", 0.3333, 0.5, 0.1279], ["N", 0.5, 0.8333, 0.1279], ["N", 0.5, 0.3333, 0.1279], ["N", 0.6667, 0.6667, 0.1279], ["N", 0.8333, 1.0, 0.1279], ["N", 0.6667, 0.1667, 0.1279], ["N", 0.8333, 0.5, 0.1279], ["N", 0.0, 0.8333, 0.1279], ["N", 1.0, 0.3333, 0.1279], ["Ga", 0.1667, 0.6667, 0.1709], ["Ga", 0.3333, 1.0, 0.1709], ["Ga", 0.1667, 0.1667, 0.1709], ["Ga", 0.3333, 0.5, 0.1709], ["Ga", 0.5, 0.8333, 0.1709], ["Ga", 0.5, 0.3333, 0.1709], ["Ga", 0.6667, 0.6667, 0.1709], ["Ga", 0.8333, 1.0, 0.1709], ["Ga", 0.6667, 0.1667, 0.1709], ["Ga", 0.8333, 0.5, 0.1709], ["Ga", 0.0, 0.8333, 0.1709], ["Ga", 1.0, 0.3333, 0.1709], ["N", 0.0, 0.5, 0.1849], ["N", 0.1667, 0.8333, 0.1849], ["N", 0.0, 0.0, 0.1849], ["N", 0.1667, 0.3333, 0.1849], ["N", 0.3333, 0.6667, 0.1849], ["N", 0.3333, 0.1667, 0.1849], ["N", 0.5, 0.5, 0.1849], ["N", 0.6667, 0.8333, 0.1849], ["N", 0.5, 0.0, 0.1849], ["N", 0.6667, 0.3333, 0.1849], ["N", 0.8333, 0.6667, 0.1849], ["N", 0.8333, 0.1667, 0.1849], ["Ga", 0.0, 0.5, 0.2278], ["Ga", 0.1667, 0.8333, 0.2278], ["Ga", 0.0, 0.0, 0.2278], ["Ga", 0.1667, 0.3333, 0.2278], ["Ga", 0.3333, 0.6667, 0.2278], ["Ga", 0.3333, 0.1667, 0.2278], ["Ga", 0.5, 0.5, 0.2278], ["Ga", 0.6667, 0.8333, 0.2278], ["Ga", 0.5, 0.0, 0.2278], ["Ga", 0.6667, 0.3333, 0.2278], ["Ga", 0.8333, 0.6667, 0.2278], ["Ga", 0.8333, 0.1667, 0.2278], ["N", 0.1667, 0.6667, 0.2418], ["N", 0.3333, 1.0, 0.2418], ["N", 0.1667, 0.1667, 0.2418], ["N", 0.3333, 0.5, 0.2418], ["N", 0.5, 0.8333, 0.2418], ["N", 0.5, 0.3333, 0.2418], ["N", 0.6667, 0.6667, 0.2418], ["N", 0.8333, 1.0, 0.2418], ["N", 0.6667, 0.1667, 0.2418], ["N", 0.8333, 0.5, 0.2418], ["N", 0.0, 0.8333, 0.2418], ["N", 1.0, 0.3333, 0.2418], ["H", 0.3333, 1.0, 0.2642], ["H", 0.1667, 0.1667, 0.2642], ["H", 0.3333, 0.5, 0.2642], ["H", 0.5, 0.8333, 0.2642], ["H", 0.6667, 0.6667, 0.2642], ["H", 0.6667, 0.1667, 0.2642], ["H", 0.8333, 0.5, 0.2642], ["H", 0.0, 0.8333, 0.2642], ["H", 1.0, 0.3333, 0.2642], ["O", 0.8349, 0.7124, 0.6547], ["O", 0.2192, 0.0308, 0.7557], ["O", 0.585, 0.4981, 0.7581], ["O", 0.6291, 0.1901, 0.8473], ["O", 0.0258, 0.9906, 0.9583], ["O", 0.8443, 0.3462, 0.8016], ["Ti", 0.1733, 0.0247, 0.6824], ["O", 0.3509, 0.6542, 0.8645], ["O", 0.1253, 0.4679, 0.8069], ["O", 0.1621, 0.9584, 0.9164], ["Ti", 0.9606, 0.0318, 0.7987], ["O", 0.3495, 0.9276, 0.8682], ["Ti", 0.829, 0.494, 0.9045], ["O", 0.1305, 0.7572, 0.7776], ["O", 0.3435, 0.3505, 0.9139], ["Ti", 0.4744, 0.1873, 0.8292], ["Ti", 0.017, 0.2053, 0.6813], ["O", 0.0071, 0.0069, 0.6568], ["Ti", 0.1688, 0.6662, 0.9376], ["Ti", 0.0329, 0.1861, 0.8711], ["Ti", 0.7918, 0.4349, 0.8287], ["O", 0.4666, 0.3347, 0.702], ["O", 0.0871, 0.8702, 0.8528], ["O", 0.5713, 0.9012, 0.843], ["O", 0.3476, 0.1653, 0.8552], ["O", 0.8444, 0.1628, 0.6556], ["O", 0.2913, 0.4814, 0.7054], ["O", 0.3362, 0.0278, 0.6957], ["O", 0.0642, 0.1434, 0.832], ["Ti", 0.7812, 0.0008, 0.7391], ["O", 0.1775, 0.3682, 0.8615], ["O", 0.334, 0.2048, 0.9586], ["O", 0.6124, 0.3084, 0.6528], ["O", 0.0203, 0.2198, 0.9125], ["O", 0.8429, 0.1247, 0.8653], ["O", 0.7799, 0.4699, 0.7086], ["Ti", 0.9953, 0.8213, 0.935], ["Ti", 0.6433, 0.1789, 0.9353], ["Ti", 0.9573, 0.3289, 0.7749], ["O", 0.311, 0.7119, 0.6525], ["O", 0.1206, 0.2877, 0.9613], ["O", 0.1572, 0.3226, 0.6548], ["Ti", 0.3245, 0.8517, 0.6736], ["O", 0.8238, 0.3363, 0.9192], ["Ti", 0.0563, 0.7731, 0.8174], ["O", 0.3322, 0.7023, 0.9625], ["O", 0.4632, 0.9913, 0.7531], ["O", 0.9167, 0.9701, 0.7566], ["Ti", 0.9897, 0.3274, 0.9407], ["Ti", 0.2031, 0.5668, 0.7206], ["O", 0.9974, 0.3357, 0.7022], ["Ti", 0.3599, 0.7965, 0.8444], ["O", 0.0782, 0.6058, 0.7021], ["Ti", 0.3758, 0.07, 0.7731], ["O", 0.4635, 0.2473, 0.7885], ["O", 0.6126, 0.4061, 0.8257], ["Ti", 0.226, 0.9929, 0.8748], ["Hf", 0.3121, 0.5117, 0.8946], ["O", 0.1798, 0.8711, 0.6557], ["O", 0.8269, 0.1678, 0.7541], ["Ti", 0.3358, 0.3694, 0.6812], ["Ti", 0.7247, 0.5766, 0.7287], ["O", 0.6419, 0.806, 0.9588], ["Ti", 0.4929, 0.3442, 0.9349], ["Ti", 0.5972, 0.8103, 0.8049], ["Ti", 0.2072, 0.6452, 0.7872], ["O", 0.5272, 0.2149, 0.9141], ["Ti", 0.6794, 0.6761, 0.9349], ["O", 0.6687, 0.5036, 0.915], ["O", 0.021, 0.9038, 0.7976], ["O", 0.5041, 0.6626, 0.9143], ["O", 0.1554, 0.4997, 0.9172], ["O", 0.8901, 0.6161, 0.8182], ["O", 0.5922, 0.6487, 0.8083], ["O", 0.6981, 0.8689, 0.6572], ["O", 0.8464, 0.4659, 0.8669], ["O", 0.4518, 0.4867, 0.6548], ["O", 0.0304, 0.8937, 0.7063], ["Hf", 0.4955, 0.8345, 0.9329], ["O", 0.376, 0.0114, 0.8108], ["O", 0.1777, 0.7075, 0.8281], ["O", 0.1203, 0.7823, 0.9618], ["O", 0.9911, 0.6501, 0.9171], ["O", 0.7891, 0.9496, 0.8113], ["O", 0.8286, 0.697, 0.9617], ["O", 0.8704, 0.6677, 0.7522], ["O", 0.3335, 0.771, 0.7092], ["O", 0.0346, 0.4924, 0.9627], ["O", 0.6121, 0.9246, 0.7133], ["O", 0.1602, 0.1811, 0.6985], ["Ti", 0.5295, 0.463, 0.7947], ["O", 0.3094, 0.7791, 0.9146], ["Ti", 0.92, 0.4509, 0.6907], ["Ti", 0.6828, 0.0468, 0.6792], ["O", 0.0484, 0.2303, 0.7855], ["O", 0.532, 0.0076, 0.9594], ["O", 0.3274, 0.1848, 0.6566], ["O", 0.8574, 0.0404, 0.7013], ["O", 0.3986, 0.7536, 0.8047], ["Ti", 0.8315, 0.8387, 0.6773], ["Hf", 0.0265, 0.8634, 0.7503], ["Hf", 0.1597, 0.1562, 0.9306], ["O", 0.6207, 0.859, 0.7649], ["O", 0.8357, 0.7926, 0.914], ["O", 0.6516, 0.1723, 0.6958], ["O", 0.3242, 0.6615, 0.7549], ["O", 0.5387, 0.5024, 0.9603], ["O", 0.8285, 0.1968, 0.9607], ["Ti", 0.6603, 0.0593, 0.8658], ["O", 0.6243, 0.2995, 0.9622], ["O", 0.126, 0.1058, 0.8861], ["O", 0.7352, 0.7284, 0.7094], ["O", 0.345, 0.3999, 0.8049], ["Ti", 0.175, 0.34, 0.8178], ["Ti", 0.4674, 0.8442, 0.7401], ["Ti", 0.5018, 0.2139, 0.6822], ["O", 0.0726, 0.4897, 0.7548], ["O", 0.5056, 0.9868, 0.6564], ["O", 0.6153, 0.0164, 0.9065], ["O", 0.9352, 0.4691, 0.6526]]}, "structure_after_r2scan": {"lattice_angstrom": [[9.567, 5.524, 0.0], [-9.567, 5.524, 0.0], [0.0, 0.0, 45.604]], "sites_fractional": [["Ga", 0.9939, 0.4996, 0.6144], ["Ga", 0.1649, 0.8362, 0.615], ["Ga", 0.0014, 0.0024, 0.6156], ["Ga", 0.1665, 0.3353, 0.6143], ["Ga", 0.3298, 0.6695, 0.6143], ["Ga", 0.335, 0.1719, 0.6154], ["Ga", 0.4954, 0.5004, 0.6154], ["Ga", 0.6689, 0.8359, 0.6167], ["Ga", 0.5027, 0.0004, 0.6144], ["Ga", 0.663, 0.3349, 0.6144], ["Ga", 0.8322, 0.6701, 0.6152], ["Ga", 0.8363, 0.1689, 0.6145], ["N", 0.1605, 0.6675, 0.601], ["N", 0.3363, 0.0034, 0.6017], ["N", 0.1669, 0.1679, 0.601], ["N", 0.3301, 0.5037, 0.6009], ["N", 0.5022, 0.8338, 0.6012], ["N", 0.4972, 0.3364, 0.6002], ["N", 0.6632, 0.6675, 0.602], ["N", 0.8349, 0.0011, 0.601], ["N", 0.6685, 0.1682, 0.6014], ["N", 0.8281, 0.5025, 0.6009], ["N", 0.0002, 0.8361, 0.6009], ["N", 0.0, 0.3356, 0.6008], ["Ga", 0.1655, 0.6668, 0.5583], ["Ga", 0.3339, 0.0008, 0.5586], ["Ga", 0.1666, 0.1664, 0.5584], ["Ga", 0.333, 0.5005, 0.5583], ["Ga", 0.501, 0.8334, 0.5585], ["Ga", 0.4993, 0.3338, 0.5581], ["Ga", 0.666, 0.6668, 0.5589], ["Ga", 0.8336, 0.9998, 0.5586], ["Ga", 0.6671, 0.1669, 0.5584], ["Ga", 0.8324, 0.5006, 0.5583], ["Ga", 0.0001, 0.8339, 0.5584], ["Ga", 0.0001, 0.3336, 0.5582], ["N", 0.0, 0.5, 0.5443], ["N", 0.1667, 0.8333, 0.5443], ["N", 0.0, 0.0, 0.5443], ["N", 0.1667, 0.3333, 0.5443], ["N", 0.3333, 0.6667, 0.5443], ["N", 0.3333, 0.1667, 0.5443], ["N", 0.5, 0.5, 0.5443], ["N", 0.6667, 0.8333, 0.5443], ["N", 0.5, 0.0, 0.5443], ["N", 0.6667, 0.3333, 0.5443], ["N", 0.8333, 0.6667, 0.5443], ["N", 0.8333, 0.1667, 0.5443], ["Ga", 0.0, 0.5, 0.5013], ["Ga", 0.1667, 0.8333, 0.5013], ["Ga", 0.0, 0.0, 0.5013], ["Ga", 0.1667, 0.3333, 0.5013], ["Ga", 0.3333, 0.6667, 0.5013], ["Ga", 0.3333, 0.1667, 0.5013], ["Ga", 0.5, 0.5, 0.5013], ["Ga", 0.6667, 0.8333, 0.5013], ["Ga", 0.5, 0.0, 0.5013], ["Ga", 0.6667, 0.3333, 0.5013], ["Ga", 0.8333, 0.6667, 0.5013], ["Ga", 0.8333, 0.1667, 0.5013], ["N", 0.1667, 0.6667, 0.4873], ["N", 0.3333, 1.0, 0.4873], ["N", 0.1667, 0.1667, 0.4873], ["N", 0.3333, 0.5, 0.4873], ["N", 0.5, 0.8333, 0.4873], ["N", 0.5, 0.3333, 0.4873], ["N", 0.6667, 0.6667, 0.4873], ["N", 0.8333, 1.0, 0.4873], ["N", 0.6667, 0.1667, 0.4873], ["N", 0.8333, 0.5, 0.4873], ["N", 0.0, 0.8333, 0.4873], ["N", 1.0, 0.3333, 0.4873], ["Ga", 0.1667, 0.6667, 0.4444], ["Ga", 0.3333, 1.0, 0.4444], ["Ga", 0.1667, 0.1667, 0.4444], ["Ga", 0.3333, 0.5, 0.4444], ["Ga", 0.5, 0.8333, 0.4444], ["Ga", 0.5, 0.3333, 0.4444], ["Ga", 0.6667, 0.6667, 0.4444], ["Ga", 0.8333, 1.0, 0.4444], ["Ga", 0.6667, 0.1667, 0.4444], ["Ga", 0.8333, 0.5, 0.4444], ["Ga", 0.0, 0.8333, 0.4444], ["Ga", 1.0, 0.3333, 0.4444], ["N", 0.0, 0.5, 0.4304], ["N", 0.1667, 0.8333, 0.4304], ["N", 0.0, 0.0, 0.4304], ["N", 0.1667, 0.3333, 0.4304], ["N", 0.3333, 0.6667, 0.4304], ["N", 0.3333, 0.1667, 0.4304], ["N", 0.5, 0.5, 0.4304], ["N", 0.6667, 0.8333, 0.4304], ["N", 0.5, 0.0, 0.4304], ["N", 0.6667, 0.3333, 0.4304], ["N", 0.8333, 0.6667, 0.4304], ["N", 0.8333, 0.1667, 0.4304], ["Ga", 0.0, 0.5, 0.3874], ["Ga", 0.1667, 0.8333, 0.3874], ["Ga", 0.0, 0.0, 0.3874], ["Ga", 0.1667, 0.3333, 0.3874], ["Ga", 0.3333, 0.6667, 0.3874], ["Ga", 0.3333, 0.1667, 0.3874], ["Ga", 0.5, 0.5, 0.3874], ["Ga", 0.6667, 0.8333, 0.3874], ["Ga", 0.5, 0.0, 0.3874], ["Ga", 0.6667, 0.3333, 0.3874], ["Ga", 0.8333, 0.6667, 0.3874], ["Ga", 0.8333, 0.1667, 0.3874], ["N", 0.1667, 0.6667, 0.3734], ["N", 0.3333, 1.0, 0.3734], ["N", 0.1667, 0.1667, 0.3734], ["N", 0.3333, 0.5, 0.3734], ["N", 0.5, 0.8333, 0.3734], ["N", 0.5, 0.3333, 0.3734], ["N", 0.6667, 0.6667, 0.3734], ["N", 0.8333, 1.0, 0.3734], ["N", 0.6667, 0.1667, 0.3734], ["N", 0.8333, 0.5, 0.3734], ["N", 0.0, 0.8333, 0.3734], ["N", 1.0, 0.3333, 0.3734], ["H", 0.3333, 1.0, 0.351], ["H", 0.1667, 0.1667, 0.351], ["H", 0.3333, 0.5, 0.351], ["H", 0.5, 0.8333, 0.351], ["H", 0.6667, 0.6667, 0.351], ["H", 0.6667, 0.1667, 0.351], ["H", 0.8333, 0.5, 0.351], ["H", 0.0, 0.8333, 0.351], ["H", 1.0, 0.3333, 0.351], ["Ga", 0.004, 0.4984, 0.0018], ["Ga", 0.1646, 0.8274, 0.0006], ["Ga", 0.0034, 0.997, 0.9988], ["Ga", 0.1646, 0.3279, 0.0008], ["Ga", 0.3346, 0.6672, 0.0017], ["Ga", 0.3356, 0.1683, 0.999], ["Ga", 0.5049, 0.4991, 0.9998], ["Ga", 0.6673, 0.8297, 0.9994], ["Ga", 0.5043, 0.9995, 0.9998], ["Ga", 0.6651, 0.3299, 0.0015], ["Ga", 0.8341, 0.6669, 0.0012], ["Ga", 0.8336, 0.1664, 0.0006], ["N", 0.1682, 0.6652, 0.0158], ["N", 0.3346, 0.9989, 0.012], ["N", 0.1679, 0.1629, 0.0141], ["N", 0.3346, 0.4973, 0.0127], ["N", 0.5039, 0.8338, 0.0145], ["N", 0.4995, 0.3317, 0.0148], ["N", 0.6671, 0.6659, 0.0149], ["N", 0.8357, 0.9981, 0.0123], ["N", 0.6675, 0.1649, 0.015], ["N", 0.8345, 0.4985, 0.0134], ["N", 0.0015, 0.8328, 0.0148], ["N", 0.0004, 0.3301, 0.0154], ["Ga", 0.1669, 0.6668, 0.0577], ["Ga", 0.3337, 0.0002, 0.0561], ["Ga", 0.1667, 0.1657, 0.0567], ["Ga", 0.3336, 0.4994, 0.0564], ["Ga", 0.5011, 0.8339, 0.057], ["Ga", 0.4994, 0.3331, 0.0571], ["Ga", 0.6664, 0.6667, 0.0571], ["Ga", 0.8338, 0.9996, 0.0561], ["Ga", 0.6668, 0.1662, 0.0573], ["Ga", 0.8335, 0.5, 0.0568], ["Ga", 0.0003, 0.8338, 0.0571], ["Ga", 0.0, 0.3327, 0.0575], ["N", 0.0, 0.5, 0.071], ["N", 0.1667, 0.8333, 0.071], ["N", 0.0, 0.0, 0.071], ["N", 0.1667, 0.3333, 0.071], ["N", 0.3333, 0.6667, 0.071], ["N", 0.3333, 0.1667, 0.071], ["N", 0.5, 0.5, 0.071], ["N", 0.6667, 0.8333, 0.071], ["N", 0.5, 0.0, 0.071], ["N", 0.6667, 0.3333, 0.071], ["N", 0.8333, 0.6667, 0.071], ["N", 0.8333, 0.1667, 0.071], ["Ga", 0.0, 0.5, 0.1139], ["Ga", 0.1667, 0.8333, 0.1139], ["Ga", 0.0, 0.0, 0.1139], ["Ga", 0.1667, 0.3333, 0.1139], ["Ga", 0.3333, 0.6667, 0.1139], ["Ga", 0.3333, 0.1667, 0.1139], ["Ga", 0.5, 0.5, 0.1139], ["Ga", 0.6667, 0.8333, 0.1139], ["Ga", 0.5, 0.0, 0.1139], ["Ga", 0.6667, 0.3333, 0.1139], ["Ga", 0.8333, 0.6667, 0.1139], ["Ga", 0.8333, 0.1667, 0.1139], ["N", 0.1667, 0.6667, 0.1279], ["N", 0.3333, 1.0, 0.1279], ["N", 0.1667, 0.1667, 0.1279], ["N", 0.3333, 0.5, 0.1279], ["N", 0.5, 0.8333, 0.1279], ["N", 0.5, 0.3333, 0.1279], ["N", 0.6667, 0.6667, 0.1279], ["N", 0.8333, 1.0, 0.1279], ["N", 0.6667, 0.1667, 0.1279], ["N", 0.8333, 0.5, 0.1279], ["N", 0.0, 0.8333, 0.1279], ["N", 1.0, 0.3333, 0.1279], ["Ga", 0.1667, 0.6667, 0.1709], ["Ga", 0.3333, 1.0, 0.1709], ["Ga", 0.1667, 0.1667, 0.1709], ["Ga", 0.3333, 0.5, 0.1709], ["Ga", 0.5, 0.8333, 0.1709], ["Ga", 0.5, 0.3333, 0.1709], ["Ga", 0.6667, 0.6667, 0.1709], ["Ga", 0.8333, 1.0, 0.1709], ["Ga", 0.6667, 0.1667, 0.1709], ["Ga", 0.8333, 0.5, 0.1709], ["Ga", 0.0, 0.8333, 0.1709], ["Ga", 1.0, 0.3333, 0.1709], ["N", 0.0, 0.5, 0.1849], ["N", 0.1667, 0.8333, 0.1849], ["N", 0.0, 0.0, 0.1849], ["N", 0.1667, 0.3333, 0.1849], ["N", 0.3333, 0.6667, 0.1849], ["N", 0.3333, 0.1667, 0.1849], ["N", 0.5, 0.5, 0.1849], ["N", 0.6667, 0.8333, 0.1849], ["N", 0.5, 0.0, 0.1849], ["N", 0.6667, 0.3333, 0.1849], ["N", 0.8333, 0.6667, 0.1849], ["N", 0.8333, 0.1667, 0.1849], ["Ga", 0.0, 0.5, 0.2278], ["Ga", 0.1667, 0.8333, 0.2278], ["Ga", 0.0, 0.0, 0.2278], ["Ga", 0.1667, 0.3333, 0.2278], ["Ga", 0.3333, 0.6667, 0.2278], ["Ga", 0.3333, 0.1667, 0.2278], ["Ga", 0.5, 0.5, 0.2278], ["Ga", 0.6667, 0.8333, 0.2278], ["Ga", 0.5, 0.0, 0.2278], ["Ga", 0.6667, 0.3333, 0.2278], ["Ga", 0.8333, 0.6667, 0.2278], ["Ga", 0.8333, 0.1667, 0.2278], ["N", 0.1667, 0.6667, 0.2418], ["N", 0.3333, 1.0, 0.2418], ["N", 0.1667, 0.1667, 0.2418], ["N", 0.3333, 0.5, 0.2418], ["N", 0.5, 0.8333, 0.2418], ["N", 0.5, 0.3333, 0.2418], ["N", 0.6667, 0.6667, 0.2418], ["N", 0.8333, 1.0, 0.2418], ["N", 0.6667, 0.1667, 0.2418], ["N", 0.8333, 0.5, 0.2418], ["N", 0.0, 0.8333, 0.2418], ["N", 1.0, 0.3333, 0.2418], ["H", 0.3333, 1.0, 0.2642], ["H", 0.1667, 0.1667, 0.2642], ["H", 0.3333, 0.5, 0.2642], ["H", 0.5, 0.8333, 0.2642], ["H", 0.6667, 0.6667, 0.2642], ["H", 0.6667, 0.1667, 0.2642], ["H", 0.8333, 0.5, 0.2642], ["H", 0.0, 0.8333, 0.2642], ["H", 1.0, 0.3333, 0.2642], ["O", 0.8389, 0.7115, 0.6545], ["O", 0.2251, 0.0284, 0.7559], ["O", 0.5943, 0.4964, 0.7585], ["O", 0.6375, 0.1879, 0.847], ["O", 0.0312, 0.9887, 0.9582], ["O", 0.8509, 0.3455, 0.8017], ["Ti", 0.177, 0.0213, 0.6824], ["O", 0.36, 0.6485, 0.8643], ["O", 0.1336, 0.4671, 0.8072], ["O", 0.1655, 0.9525, 0.9162], ["Ti", 0.9686, 0.0309, 0.7993], ["O", 0.3595, 0.9295, 0.868], ["Ti", 0.8343, 0.4916, 0.9049], ["O", 0.1395, 0.7556, 0.7783], ["O", 0.351, 0.3478, 0.914], ["Ti", 0.4816, 0.1849, 0.8296], ["Ti", 0.0186, 0.1993, 0.681], ["O", 0.0093, 0.0051, 0.6568], ["Ti", 0.1756, 0.664, 0.9373], ["Ti", 0.0409, 0.1844, 0.8713], ["Ti", 0.7995, 0.4341, 0.829], ["O", 0.4675, 0.3303, 0.7017], ["O", 0.0976, 0.8723, 0.8526], ["O", 0.5789, 0.899, 0.8438], ["O", 0.3543, 0.1653, 0.8553], ["O", 0.8454, 0.1569, 0.6553], ["O", 0.2946, 0.4791, 0.7054], ["O", 0.3399, 0.0254, 0.6955], ["O", 0.0726, 0.1417, 0.8323], ["Ti", 0.7867, 0.9998, 0.7397], ["O", 0.1861, 0.3655, 0.8618], ["O", 0.339, 0.2009, 0.9584], ["O", 0.6154, 0.3057, 0.6528], ["O", 0.0275, 0.2202, 0.9124], ["O", 0.8498, 0.1225, 0.8649], ["O", 0.7849, 0.4678, 0.7083], ["Ti", 0.0005, 0.8178, 0.935], ["Ti", 0.6502, 0.1754, 0.9354], ["Ti", 0.9636, 0.3273, 0.7749], ["O", 0.3134, 0.7087, 0.6526], ["O", 0.1261, 0.2868, 0.9612], ["O", 0.1592, 0.3187, 0.6546], ["Ti", 0.3282, 0.8485, 0.6737], ["O", 0.8306, 0.3335, 0.919], ["Ti", 0.0646, 0.7717, 0.8176], ["O", 0.3377, 0.7005, 0.9622], ["O", 0.4734, 0.9966, 0.7528], ["O", 0.9244, 0.9716, 0.7567], ["Ti", 0.9952, 0.3258, 0.9406], ["Ti", 0.213, 0.5688, 0.7211], ["O", 0.9956, 0.3282, 0.7013], ["Ti", 0.3675, 0.793, 0.8455], ["O", 0.0872, 0.6037, 0.7017], ["Ti", 0.3836, 0.0718, 0.7731], ["O", 0.472, 0.2479, 0.7887], ["O", 0.6209, 0.4056, 0.8259], ["Ti", 0.2347, 0.9927, 0.8752], ["Hf", 0.3193, 0.5081, 0.8951], ["O", 0.1838, 0.8695, 0.6555], ["O", 0.8334, 0.1683, 0.7536], ["Ti", 0.3381, 0.3658, 0.6812], ["Ti", 0.7356, 0.576, 0.7292], ["O", 0.6477, 0.8041, 0.9587], ["Ti", 0.5006, 0.3412, 0.935], ["Ti", 0.605, 0.8107, 0.8058], ["Ti", 0.2171, 0.6457, 0.7883], ["O", 0.5364, 0.2136, 0.9137], ["Ti", 0.6846, 0.6733, 0.935], ["O", 0.6732, 0.5004, 0.9151], ["O", 0.0259, 0.9006, 0.7977], ["O", 0.5109, 0.661, 0.9144], ["O", 0.1619, 0.4976, 0.917], ["O", 0.8977, 0.6145, 0.818], ["O", 0.5975, 0.6478, 0.8083], ["O", 0.7001, 0.8644, 0.6572], ["O", 0.8526, 0.4645, 0.8674], ["O", 0.4534, 0.4815, 0.6545], ["O", 0.0351, 0.892, 0.7064], ["Hf", 0.5013, 0.8322, 0.9328], ["O", 0.3807, 0.0111, 0.8106], ["O", 0.1855, 0.706, 0.829], ["O", 0.1265, 0.7803, 0.9615], ["O", 0.9975, 0.6469, 0.917], ["O", 0.7966, 0.9495, 0.8114], ["O", 0.8338, 0.6943, 0.9616], ["O", 0.8831, 0.6664, 0.7522], ["O", 0.3416, 0.772, 0.7096], ["O", 0.0397, 0.4906, 0.9625], ["O", 0.6178, 0.921, 0.7139], ["O", 0.1645, 0.1787, 0.6981], ["Ti", 0.5369, 0.4614, 0.795], ["O", 0.3161, 0.7755, 0.9138], ["Ti", 0.9276, 0.4498, 0.6907], ["Ti", 0.6858, 0.0421, 0.6793], ["O", 0.0547, 0.2285, 0.7856], ["O", 0.5371, 0.0055, 0.9594], ["O", 0.3297, 0.1813, 0.6563], ["O", 0.8601, 0.0353, 0.7012], ["O", 0.4066, 0.7564, 0.8053], ["Ti", 0.8341, 0.8361, 0.6773], ["Hf", 0.0317, 0.865, 0.7504], ["Hf", 0.1653, 0.1552, 0.9311], ["O", 0.6271, 0.8603, 0.7657], ["O", 0.8414, 0.7872, 0.9135], ["O", 0.652, 0.1664, 0.6955], ["O", 0.3324, 0.663, 0.7555], ["O", 0.5443, 0.5006, 0.9602], ["O", 0.8331, 0.1934, 0.9605], ["Ti", 0.6679, 0.058, 0.8662], ["O", 0.6298, 0.2979, 0.962], ["O", 0.1333, 0.1045, 0.8867], ["O", 0.7424, 0.7252, 0.7099], ["O", 0.3505, 0.3973, 0.8044], ["Ti", 0.1819, 0.3388, 0.818], ["Ti", 0.4741, 0.8458, 0.7409], ["Ti", 0.5047, 0.211, 0.6822], ["O", 0.0798, 0.4854, 0.7546], ["O", 0.5085, 0.9823, 0.6562], ["O", 0.6231, 0.015, 0.9069], ["O", 0.9409, 0.4668, 0.6527]]}, "definitions": "The barrier for holes is the channel's valence edge less the insulator's, and that for electrons is the insulator's conduction edge less the channel's. By our own rule, the glass's valence edge passes over one filled level for every 20 anions, which in oxides usually puts it 0.2 to 0.7 eV under the highest, and with nitrogen can put it further. Its conduction edge passes over up to as many empty levels that are spread over fewer than ten atoms.", "run_times": ["r²SCAN and HSE06 on the channel's crystal (4 atoms): 11 s on 16 vCPUs (Intel Xeon).", "melt, quench and vibrations of the glass with PET-MAD, 6 runs (102 atoms): 2,514 to 2,715 s each on 4 vCPUs (AMD EPYC).", "r²SCAN relaxation of the glass in the DFT code, 6 runs (102 atoms): 183 to 696 s each on 16 vCPUs (AMD EPYC, Intel Xeon).", "levels of the glass in the DFT code, once with HSE06 and twice with dielectric-dependent PBE0, 6 runs (102 atoms): 294 to 531 s each on 16 vCPUs (AMD EPYC, Intel Xeon).", "melt and quench of the insulator on the channel with PET-MAD, 10 runs (288 atoms): 670 to 1,831 s each on 16 vCPUs (AMD EPYC, Intel Xeon).", "r²SCAN relaxation of the stack in the DFT code, 10 runs (378 atoms): 423 to 1,673 s each on 16 vCPUs (Intel Xeon)."]}